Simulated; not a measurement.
{"formula": "MoMn4Ir", "space_group": "F-43m", "property": "relaxed structure and formation energy", "method": {"name": "r²SCAN", "program": "dft", "known_error": "On magnetic metals in our tests, it missed measured formation enthalpies by 0.08 eV per atom and volumes by 2% on average. Its competing phases and elements may have used any of our builds. Put on one zero, their energies agreed within 0.13 meV per atom in nine of ten, but about one magnetic run in fifty ended in another state."}, "notes": ["A learned potential took the relaxation's first steps, and DFT finished it. No distortion of lower symmetry was looked for, except any that an order of spins or orbitals brings, so the crystal may be unstable against one.", "The values with spin–orbit coupling rest on a further run, with no atom moved and the spins started along c. All the others leave it out.", "The hull is built from a list of measured and predicted phases of these elements, in the same method. Most of those were relaxed by a learned potential and then loosely by DFT, which in a few left the potential's cell as it was.", "In our tests the cohesive energies of 22 transition metals missed by 0.4 eV per atom on average, and a compound carries its elements' errors in proportion.", "The states at the Fermi level are averaged over about 0.1 eV.", "The formation energy is relative to bcc Mo, antiferromagnetic δ-Mn (lower in r²SCAN than its usual form) and fcc Ir.", "Our list of phases has no other structure of this formula, so none was compared.", "r²SCAN can give a metal moments that are too large, or that the real one lacks, and can choose the wrong order."], "caution": "Some of these results are doubtful; see the notes after them.", "values": {"formation_energy_eV_per_atom": 0.042, "energy_above_hull_meV_per_atom": 284, "cohesive_energy_eV_per_atom": 4.24, "band_gap_eV": 0.0, "states_at_fermi_level_per_eV_per_atom": 0.75, "unenhanced_sommerfeld_coefficient_mJ_per_K2_per_mol_of_atoms": 1.77, "density_g_per_cm3": 11.03, "volume_Å3_per_atom": 12.75, "magnetic_order": "antiferromagnetic", "kind_of_order_is_decided_in_this_method": true, "net_moment_μB_per_formula_unit": 0.0, "formation_energy_with_spin_orbit_eV_per_atom": 0.038, "band_gap_with_spin_orbit_eV": 0.0, "states_at_fermi_level_with_spin_orbit_per_eV_per_atom": 0.75, "dimensions_of_bonding": 3, "is_polar": false, "nearest_neighbours_Å": {"Mn–Mn": 2.37, "Mn–Ir": 2.79, "Mo–Mn": 2.79}, "neighbours": {"Mo": "12 Mn at 2.79 Å and 4 Ir at 2.92 Å", "Mn": "6 Mn (3 at 2.37 and 3 at 2.39 Å), 3 Ir at 2.79 Å and 3 Mo at 2.79 Å [icosahedron]", "Ir": "12 Mn at 2.79 Å and 4 Mo at 2.92 Å"}, "lowest_mixture_of_other_formulas": [{"formula": "Mn3Ir", "space_group": "Pm-3m", "share_of_atoms": 0.667, "formation_energy_eV_per_atom": -0.363, "structure_is_by_analogy": true}, {"formula": "Mn", "share_of_atoms": 0.167}, {"formula": "Mo", "share_of_atoms": 0.167}], "energy_above_that_mixture_meV_per_atom": 284}, "structure": {"cell": {"a": 6.738}, "sites": [["Mo", "4a", 0, 0, 0], ["Mn", "16e", 0.6244, 0.6244, 0.6244], ["Ir", "4c", 0.25, 0.25, 0.25]], "relaxed_in": "r²SCAN", "before_relaxation": {"source": "a calculated one from the Alexandria database", "space_group": "F-43m", "cell": {"a": 6.637}, "sites": [["Mo", "4a", 0, 0, 0], ["Mn", "16e", 0.6231, 0.6231, 0.6231], ["Ir", "4c", 0.25, 0.25, 0.25]]}}, "notes_on_the_results": {"notes": ["In its magnetic order, a distortion strains the crystal by up to 1.2% and shifts atoms by up to 0.01 Å, which is averaged out in the structure that is given."]}, "run_times": {"relaxation_and_ground_state": ["The learned potential PET-OMat, first guess at the structure, which DFT may not use (6 atoms): 12 s on 4 vCPUs (AMD EPYC).", "r²SCAN single point, 2 runs (6 atoms, spin-polarised): 15 s (5×5×5 k-mesh) and 19 s (8×8×8 k-mesh, light settings) on 4 vCPUs (AMD EPYC).", "r²SCAN relaxation (6 atoms, 8×8×8 k-mesh, spin-polarised, 5 steps): 15 s on 4 vCPUs (AMD EPYC).", "r²SCAN relaxation, 6 runs (spin-polarised): from 13 s (6 atoms, 432 k-points, 6 steps) to 37 s (12 atoms, 256 k-points, 10 steps) on 16 vCPUs, summing to 2.6 min.", "r²SCAN single point, 14 runs: from 7 s (6 atoms, 8×8×8 k-mesh, spin-polarised, light settings) to 36 s (12 atoms, 432 k-points, spin-polarised, light settings) on 4 vCPUs, summing to 4.4 min.", "r²SCAN single point, 6 runs (spin-polarised): from 13 s (12 atoms, 256 k-points, light settings) to 30 s (12 atoms, 864 k-points) on 16 vCPUs (AMD EPYC), summing to 2.0 min.", "r²SCAN single point with band energies (6 atoms, 12×12×12 k-mesh, bands at 433 k-points, spin-polarised): 29 s on 16 vCPUs (AMD EPYC).", "r²SCAN single point with density of states (6 atoms, 6×6×6 k-mesh, 12×12×12 k-mesh for the density of states, spin-polarised): 13 s on 16 vCPUs (AMD EPYC).", "r²SCAN+SOC single point with density of states (6 atoms, 6×6×6 k-mesh, 12×12×12 k-mesh for the density of states): 35 s on 16 vCPUs (AMD EPYC).", "Together these used 1.9 vCPU-hours."]}}